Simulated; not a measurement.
{"formula": "CdZnGe2P4", "space_group": "I-4", "property": "point defect", "of": {"defect": "Li on Cd's site"}, "method": {"name": "HSE06 supercell at one k-point, with the atoms held where r²SCAN left them after a search in PBEsol, and corrected for its size", "program": "VASP 6.6.1, with our DFT code for the band gap and the permittivities, and pydefect 0.10.1 for the correction", "known_error": "Only two deep acceptors' levels were checked, which were 0.06 and 0.13 eV deeper than measured."}, "notes": ["Charges from +1 to −1 were calculated, in a supercell of 48 atoms whose images lie 10.4 Å apart. There, at one mean-value k-point, away from Γ, VASP relaxed nine defect structures with PBEsol, and then, with r²SCAN, the best at each charge that the defect held. A relaxation stops, often at its first step in the second functional, once it is predicted to gain under 4 meV more in the first or 8 meV in the second, and that gain is counted. One that runs out of steps may have up to 50 meV left. The size correction (after Kumagai and Oba) uses a static permittivity of 12.8 to 12.9 by axis.", "Only the nearest neighbours are listed, so longer bonds may be left out.", "A shallow level's depth isn't the hybrid's own, since the model takes its mass and permittivity from the study in r²SCAN.", "The remaining notes are on the crystal's structure and ground state.", "The gap in r²SCAN is typically 20 to 30% too narrow, by our tests."], "caution": "Some of these results are doubtful; see the notes after them.", "values": {"host_band_gap_eV": 1.84, "stable_charges": [0, -1], "transition_levels": [{"charges": "0/-1", "above_valence_band_eV": 0.03, "below_conduction_band_eV": 1.82, "kind": "shallow acceptor"}]}, "structure": {"cell": {"a": 5.594, "c": 10.817}, "sites": [["Cd", "2a", 0, 0, 0], ["Zn", "2c", 0, 0.5, 0.25], ["Ge", "2b", 0, 0, 0.5], ["Ge", "2d", 0, 0.5, 0.75], ["P", "8g", 0.2311, 0.2379, 0.6302]], "relaxed_in": "r²SCAN", "starting_structure": "a calculated one from the Open Quantum Materials Database"}, "ground_state": {"method": "r²SCAN", "program": "our DFT code", "energy_above_hull_meV_per_atom": 12, "magnetic_order": "none"}, "notes_on_the_results": {"notes": ["VASP then ran HSE06 on two of the defect's structures and on the perfect cell, with the atoms held. Those are the states that were stable in r²SCAN or might become so, and the hybrid hasn't tested any other charge. The valence-band top is the perfect cell's highest level, moved by r²SCAN's step from its k-point to the true top, and the gap of 1.8 eV is HSE06's by our DFT code.", "As the Fermi level rises through the gap, the defect's charge goes from 0 to −1. (0/−1) is shallow: no deeper state of its hole was found, and a hydrogen-like model with a calculated band mass of 0.35 free-electron masses binds it by roughly 0.029 eV. No positive state was found to be stable in the gap.", "Counting from the valence-band top, the study from r²SCAN's energies, in the same gap, has (0/−1) shallow, about 0.029 eV from the valence-band top by a hydrogen-like model.", "At a charge of −1, it has 4 P at 2.41 Å, where Cd had 4 P at 2.53 Å.", "In HSE06 some of the charge is in a band at a charge of 0, so that state is left out.", "These further numbers aren't settled. A state at a charge of 0 isn't counted, since some of the charge is in a band. If it is counted, then by HSE06's own states, at 0 and −1, (0/−1) lies 0.08 eV above the valence-band top. The energy of so spread a hole depends on the cell. At its one k-point, the perfect crystal's highest filled level lies 0.22 eV below the valence-band top, and the hole gains up to 0.13 eV by exchange with itself."]}, "run_times": {"this_property": ["Our DFT code, r²SCAN single point (8 atoms, 4×4×4 k-mesh): 5 s on 4 vCPUs (Intel Xeon 6975P-C).", "Our DFT code, HSE06 single point with band energies (8 atoms, 5×5×5 k-mesh, bands at 2 k-points): 71 s on 16 vCPUs (AMD EPYC).", "Our DFT code, r²SCAN single point with band energies (8 atoms, 128 k-points, bands at 4 k-points): 6 s on 4 vCPUs (AMD EPYC).", "Our DFT code, r²SCAN DFPT Γ-point phonons, permittivity and Born charges with their ground state (8 atoms, 128 k-points, 9×9×9 k-mesh for the density and further k-points of its own for the field's response): 1.7 min on 16 vCPUs (AMD EPYC).", "pydefect, finite-size charge corrections, 9 runs: 2 to 3 s each on 4 vCPUs (AMD EPYC), summing to 23 s.", "Its runs, timed or not, include those on the perfect crystal, and the semilocal search for the defect's structures."]}}